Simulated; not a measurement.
{"title": "On GaN(0001), with three Cl for every four top Ga atoms, one Ga atom takes 2 CH₃ in exchange for the surface's halide", "sort": "ligand exchange", "process": "A model of a step in thermal atomic layer etching. Materials and reagents are varied systematically, so this pair needn't be a known or workable etch.", "surface": "GaN(0001), with three Cl for every four top Ga atoms. The reacting atom is one of the top Ga atoms, chosen for its bonds to Cl. It starts with 3 N and 2 Cl as neighbours, of which no Cl is terminal.", "notation": "Each energy is that of its equation's right side less the left, so it's negative where energy is released. What isn't in square brackets is a gas.", "series": [{"series": "On chlorides, heavier halides and chlorinated surfaces, a metal atom takes 2 CH₃ in exchange for the surface's halide", "what_changes": "the surface", "here": "GaN(0001), with three Cl for every four top Ga atoms"}, {"series": "On GaN(0001), with three Cl for every four top Ga atoms, one Ga atom takes 2 of an anionic ligand in exchange for the surface's halide", "what_changes": "the ligand", "here": "CH₃"}, {"series": "On GaN(0001), with three Cl for every four top Ga atoms, one Ga atom takes one CH₃ after another", "what_changes": "their number", "here": 2}], "method": {"slab": "The slab was cut from the bulk crystal, with 4 bilayers, and H on three in four of the back's N atoms, which fills its bands. The lowest 2 bilayers and those H are held. For this record DFT relaxed all but the 57 held atoms of the slab's 114 (Ga₄₈N₄₈H₉Cl₉), in a periodic cell of 11.01 by 11.01 Å at 120° (1.05 nm²) that is 32.5 Å high.", "dft": "Plane-wave PAW DFT in our DFT code, with a cutoff of 570 eV (around which the plane waves fade out), a 2×2 mesh of k-points shifted from Γ by 0.5 and 0.5 of a step, Gaussian smearing of 0.02 eV and a dipole correction. Each gas is one molecule in a box, at the same cutoff. Structures were converged on r²SCAN+rVV10's own forces, to 0.03 eV/Å unless a doubt says otherwise, by our optimiser, in which a learned potential only chooses the next point. Each energy is then a single point with a search for lower electronic states, magnetic ones included. The values in HSE06-D3(BJ), rev-vdW-DF2, RPBE and ωB97M-V are such single points on r²SCAN+rVV10's structures, and not those methods' own minima or saddles. RPBE has no dispersion term, so can put a state that dispersion binds, as it does a large adsorbed molecule, far too high.", "search": "Each changed surface was searched with the potential PET-MAD-S 1.6, learned from r²SCAN without spin, with D3(BJ) added, in 144 to 480 relaxations from random starts, short hot dynamics, ligands placed anew and hops of anions. Only forms in which every ligand is whole and bonded to the reacting atom, and no other metal atom has moved by over 1.6 Å, were counted. Those counts include a deeper search, from new starts and with more moves of anions, for the surface with 2 CH₃ on its Ga atom and 2 Cl fewer. Molecules' shapes and spins were searched with the learned potential OrbMol-v2. DFT relaxed the lowest one or few of each, and its own lowest is given. A lower form may exist."}, "known_errors": ["This sort missed our check against the temperatures at which chlorosilanes and TiCl₄ begin to etch fluoride powders, which tests only an order. Over 17 cases, the energy of an atom's whole removal from one flat face in r²SCAN+rVV10 put 28 of 38 like pairs (74%) in the measured order, where the mark was 75% and chance gives 50%. Those cases rest on seven slabs, and no other ligand or sort of surface was tested.", "A search with twice the effort and another seed led DFT to a form of one of the changed surfaces over 0.1 eV lower in 11 of 46 repeated cases (by up to 1.33 eV). Those repeats were made without any deeper search. On halides, slabs with 1.5 to 2.1 times the atoms changed 12 cases' energies by 0.076 eV on average (2.1% of their mean size), and by at most 0.22. VASP, on the same structures and where it found the same total moments, changed 26 cases' energies by 0.035 eV on average (1.3% of their mean size), and by at most 0.18. A finer k-mesh changed 24 cases' energies by 0.007 eV on average (0.2% of their mean size), and by at most 0.08.", "With two or more ligands on the atom, one search alone can miss a far lower form. ", "Molecules and crystals passed our check of the changes between like cases, against measured or tabulated enthalpies, which include the vibrations that these energies lack. r²SCAN+rVV10's mean errors, with their shares of the enthalpies' mean size, were 0.17 eV (5%) for 19 sublimations of halides, 0.10 eV (9%) for 13 gaseous dimers and adducts, 0.31 eV (33%) for 9 gas reactions that each exchange two to four F for Cl (half of it from InF₃ alone) and 0.33 eV (35%) for 4 reactions that form gaseous acetylacetonates. In the first two groups its values mostly lie above the enthalpies. On r²SCAN+rVV10's structures the four shares were 4, 8, 50 and 52% in HSE06-D3(BJ); 11, 10, 39 and 46% in rev-vdW-DF2; 43, 42, 41 and 53% in RPBE; 4, 5, 35 and 24% in ωB97M-V.", "Energies are electronic ones, extrapolated to no smearing, with no zero-point, thermal or entropy terms and no spin–orbit coupling. They hold for this slab and coverage, and the slab's size wasn't varied for this case.", "These are differences between minima. No barrier was calculated, nor any decomposition of the ligands, and each gas is the one written molecule, though some would condense or form larger ones."], "doubts": ["The slab is undoped, so the field of the crystal's spontaneous polarisation isn't screened by carriers."], "values": [{"quantity": "energy to take up the last ligand from its acid", "definition": "[the surface with 1 CH₃ on its Ga atom and 1 Cl fewer] + CH₄ → [the surface with 2 CH₃ on its Ga atom and 2 Cl fewer] + HCl", "eV": {"r²SCAN+rVV10": 4.22, "HSE06-D3(BJ)": 4.28, "rev-vdW-DF2": 3.93, "RPBE": 3.13, "ωB97M-V": 4.32}, "agreement": "The 4 methods with dispersion agree on the sign, and span 0.39 eV, or 9% of r²SCAN+rVV10's value. RPBE, without dispersion, has the same sign as r²SCAN+rVV10."}], "notes": ["With 1 CH₃, 2 of the surface's own Cl have gone to new sites, and that state's energy includes this, on which the methods can differ much.", "In the search for the surface with 2 CH₃ on its Ga atom and 2 Cl fewer, the learned potential met a form 2.95 eV below its own lowest, in which a ligand broke up or bonded to another atom than a metal's, and which DFT didn't calculate. That form was passed over, so the state may be metastable.", "With 2 CH₃, the Ga atom has moved 3.5 Å from its site, and is already partly removed, with no bond left to the N of the crystal."], "states": {"about": "All of these are r²SCAN+rVV10's, unless a key names another method. An atom's number is its place in the cell, and a bonded neighbour is any atom within about 1.3 times the sum of the covalent radii. A slab's gap and edges are those of the whole thin slab at its k-points, surface states and underside included, so they aren't the material's own. Those points omit Γ, so they can overstate even the slab's gap, and serve only to compare states. The dipole is the whole cell's, and is positive where its positive end is on top. Numbers differ from state to state. Positions are those of the reacting atom, its ligands and their bonded neighbours, or of the atoms around a vacancy, with the vacuum along +z.", "each": [{"state": "the starting surface", "formula": "Ga₄₈N₄₈H₉Cl₉", "bonded_neighbours_Å": {"Ga90": "N74 1.95, N78 1.97, N81 1.98, Cl111 2.58, Cl107 2.64"}, "bonds_that_tie_it_to_the_surface_Å": {"Ga90": [1.95, 1.97, 1.98, 2.58, 2.64]}, "bader_charges_e": {"Ga90": 1.68}, "gap_eV": {"r²SCAN+rVV10": 3.03, "HSE06-D3(BJ)": 3.75}, "band_edges_from_the_vacuum_eV": {"r²SCAN+rVV10": {"highest_filled": -7.92, "lowest_empty": -4.89}, "HSE06-D3(BJ)": {"highest_filled": -8.5, "lowest_empty": -4.75}}, "dipole_e_Å": -2.03, "positions_Å": "N74 3.71 -0.10 14.73; N78 3.63 3.10 14.79; N81 6.39 1.68 14.70; Ga90 4.57 1.50 15.44; Cl107 2.76 0.96 17.29; Cl111 6.00 0.35 17.26"}, {"state": "the surface with 1 CH₃ on its Ga atom and 1 Cl fewer", "formula": "Ga₄₈CH₁₂N₄₈Cl₈", "other_starts_relaxed_by_dft_lie_higher_by_eV": [0.0, 0.0, 0.01], "bonded_neighbours_Å": {"Ga90": "C114 1.95, N74 1.98, N78 2.00, N81 2.01"}, "bonds_that_tie_it_to_the_surface_Å": {"Ga90": [1.98, 2.0, 2.01]}, "ligands'_bonds_to_metal_atoms_Å": ["CH₃: C114–Ga90 1.95"], "rise_from_its_starting_place_Å": 0.12, "bader_charges_e": {"Ga90": 1.52, "C114": -0.43, "sum over the ligands": -0.36}, "gap_eV": {"r²SCAN+rVV10": 2.88, "HSE06-D3(BJ)": 3.62}, "dipole_e_Å": -2.02}, {"state": "the surface with 2 CH₃ on its Ga atom and 2 Cl fewer", "formula": "Ga₄₈C₂H₁₅N₄₈Cl₇", "other_starts_relaxed_by_dft_lie_higher_by_eV": [0.0, 0.08, 0.08], "bonded_neighbours_Å": {"Ga90": "C113 1.93, C117 1.93, Cl109 2.44, Cl106 2.44"}, "bonds_that_tie_it_to_the_surface_Å": {"Ga90": [2.44, 2.44]}, "ligands'_bonds_to_metal_atoms_Å": ["CH₃: C113–Ga90 1.93", "CH₃: C117–Ga90 1.93"], "rise_from_its_starting_place_Å": 3.22, "bader_charges_e": {"Ga90": 1.37, "C113": -0.45, "C117": -0.4, "sum over the ligands": -0.67}, "gap_eV": {"r²SCAN+rVV10": 2.04, "HSE06-D3(BJ)": 2.82}, "band_edges_from_the_vacuum_eV": {"r²SCAN+rVV10": {"highest_filled": -5.86, "lowest_empty": -3.82}, "HSE06-D3(BJ)": {"highest_filled": -6.44, "lowest_empty": -3.62}}, "dipole_e_Å": -1.38, "positions_Å": "Ga90 5.36 0.26 18.66; Cl106 4.47 -1.78 17.64; Cl109 7.56 0.00 17.64; C113 4.51 1.72 17.73; H114 4.60 1.62 16.65; H115 3.45 1.75 18.01; H116 4.99 2.65 18.05; C117 5.74 -0.40 20.44; H118 6.36 0.32 20.98; H119 4.81 -0.54 20.99; H120 6.27 -1.35 20.37"}, {"state": "CH₄", "formula": "CH₄", "bonded_neighbours_Å": {"H1": "C2 1.09"}, "bader_charges_e": {"H1": -0.01, "C2": 0.02}}, {"state": "HCl", "formula": "HCl", "bonded_neighbours_Å": {"H1": "Cl2 1.28"}, "bader_charges_e": {"H1": 0.29, "Cl2": -0.29}}]}, "run_times": ["r²SCAN+rVV10 relaxation in our DFT code, with the learned potential PET-MAD choosing the steps, 9 runs (114 to 120 atoms): 101 to 492 s each on 16 vCPUs (AMD EPYC, Intel Xeon).", "r²SCAN+rVV10 single point in our DFT code, with a search for lower electronic states, 9 runs (114 to 120 atoms): 171 to 368 s each on 16 vCPUs (AMD EPYC, AMD EPYC 9755, Intel Xeon).", "search for low forms with the learned potential PET-MAD and D3(BJ), 4 runs (114 to 120 atoms): 1,134 to 3,644 s each on 16 vCPUs (AMD EPYC).", "rev-vdW-DF2 single point in our DFT code, with a search for lower electronic states, 3 runs (114 to 120 atoms): 173 to 257 s each on 16 vCPUs (AMD EPYC 9755, Intel Xeon).", "RPBE single point in our DFT code, with a search for lower electronic states, 3 runs (114 to 120 atoms): 128 to 268 s each on 16 vCPUs (AMD EPYC, AMD EPYC 9755).", "HSE06-D3(BJ) single point in our DFT code, with a search for lower electronic states, 3 runs (114 to 120 atoms): 27 to 31 s each on one H100.", "ωB97M-V single point in our DFT code, with a search for lower electronic states, 3 runs (114 to 120 atoms): 77 to 86 s each on one H100.", "search for a molecule's low forms with the learned potential OrbMol-v2, 2 runs (2 to 5 atoms): 9 to 12 s each on 8 vCPUs (AMD EPYC).", "r²SCAN+rVV10 relaxation of a molecule in our DFT code, with the learned potential OrbMol-v2 choosing the steps, 2 runs (2 to 5 atoms): 12 to 13 s each on 16 vCPUs (AMD EPYC).", "r²SCAN+rVV10 single point of a molecule in our DFT code, with a search for lower electronic states, 2 runs (2 to 5 atoms): 34 to 37 s each on 8 vCPUs (AMD EPYC).", "rev-vdW-DF2 single point of a molecule in our DFT code, with a search for lower electronic states, 2 runs (2 to 5 atoms): 21 to 30 s each on 8 vCPUs (AMD EPYC).", "RPBE single point of a molecule in our DFT code, with a search for lower electronic states, 2 runs (2 to 5 atoms): 9 to 11 s each on 8 vCPUs (AMD EPYC).", "HSE06-D3(BJ) single point of a molecule in our DFT code, with a search for lower electronic states, 2 runs (2 to 5 atoms): 17 to 21 s each on 8 vCPUs (AMD EPYC).", "ωB97M-V single point of a molecule in our DFT code, with a search for lower electronic states, 2 runs (2 to 5 atoms): 60 to 72 s each on 8 vCPUs (AMD EPYC)."]}